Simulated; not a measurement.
{"formula": "Sc6Cu2In", "space_group": "Immm", "property": "Bader charges", "method": {"name": "r²SCAN, with Bader's analysis of the density", "program": "our DFT code", "known_error": "In our tests on over 100 crystals, our DFT code's and VASP's mean charges of an element differed by 0.01 e in the median, and by about 0.3 e at most, in perchlorates, where our DFT code's match a calculation with all the electrons."}, "notes": ["Sites are numbered by element in the order of the structure's list, and are given only where an element's atoms differ by 0.05 e or more.", "A Bader charge is not an oxidation state: in a salt it's usually smaller, and in an alloy it also counts how the atoms share the space.", "Our own script averages the atoms' charges, and gives any maximum of the density on a bond between two like atoms of a non-metal or metalloid to those atoms.", "Electrons between the atoms, as in an electride, count as an atom's unless the density has a maximum there."], "caution": "The crystal's structure or ground state is in some doubt; see the notes after the results.", "structure": {"cell": {"a": 8.988, "b": 8.943, "c": 9.497}, "sites": [["Sc", "8l", 0, 0.2068, 0.1812], ["Sc", "8m", 0.2889, 0, 0.2345], ["Sc", "8n", 0.3122, 0.2883, 0], ["Cu", "4e", 0.1395, 0, 0], ["Cu", "4i", 0, 0, 0.3736], ["In", "2b", 0, 0.5, 0.5], ["In", "2d", 0.5, 0, 0.5]], "relaxed_in": "r²SCAN", "starting_structure": "a calculated one from the Alexandria database"}, "values": {"mean_charges_e": {"Sc": 1.12, "Cu": -2.14, "In": -2.44}, "charges_of_unlike_sites_e": {"Sc1": 1.24, "Sc2": 0.82, "Sc3": 1.3, "Cu1": -2.01, "Cu2": -2.27, "In1": -2.18, "In2": -2.7}, "mean_basin_volumes_Å3": {"Sc": 16.0, "Cu": 27.0, "In": 41.2}}, "ground_state": {"method": "r²SCAN", "program": "our DFT code", "energy_above_hull_meV_per_atom": 33, "magnetic_order": "ferromagnetic", "kind_of_order_is_decided_in_this_method": false}, "notes_on_the_results": {"notes": ["The remaining notes are on the crystal's structure and ground state.", "The magnetic order is undecided, since the lowest states are too close to rank with confidence. DFT often gives a metal weak moments that the real one lacks, so this one's may not be real."]}, "run_times": {"this_property": ["Our DFT code, r²SCAN single point with Bader charges (18 atoms, 256 k-points, spin-polarised): 42 s on 16 vCPUs (AMD EPYC)."]}}